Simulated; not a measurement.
{"material": "amorphous SiO₂/largely crystalline HfO₂ with an oxide layer of Pm", "family": "dipole layers between amorphous silica and largely crystalline hafnia", "design": {"dopant": "Pm", "codopant": null, "share": 50}, "added_cations_1e14_per_cm2": {"Pm": 7.26}, "method": "Learned potentials made this structure. NEP89 quenched the two films, and PET-MAD relaxed them, and then, with every mass set to 25 u, melted the middle of the stack at 5000 K, held it at 3200 K for 4.5 ps, cooled it to 1400 K in 9 ps and then to 100 K, and relaxed it. r²SCAN in our DFT code at 500 eV (PAW, Γ point, dipole correction) then relaxed it for up to 12 steps, towards 0.12 eV/Å. Atoms tagged 0 stayed where the potentials put them, and those tagged 2 moved as one body. The undoped stacks' and crystalline oxides' values were calculated beforehand in our DFT code, with the same PAW files. A threshold shift is the vacuum step of a blank, which is the same stack with a layer of HfO₂, less this stack's. The learned potential is poor for open 4f shells, so it melted La in place of Pm, and only the DFT relaxation tells the two apart. There Pm is trivalent, with its 4f electrons held in the core, so their levels are left out of the gap.", "check_against_measurements": "This method missed its check: for six elements, differences between mean shifts were 0.32 V off, where 0.25 was allowed and predicting no change gives 0.44. That supports a large change's direction, and not its size. The other quantities are unchecked. No measured shift was compared for Pm.", "limits": "There is no silicon channel, gate metal or fixed charge, and the layer was put at the interface by hand. The potentials have no explicit long-range electrostatics. PET-MAD's energies favour large dipoles more than r²SCAN's do, so it probably exaggerates differences between layers. The slab's free faces can set its gap. The melt's height is fixed by an assumed volume for each oxide, which the added thickness mostly repeats.", "note": "This is one small glass. Its step scatters from glass to glass by 0.6 to 1.2 V, depending on the layer, so only the mean of many is a prediction. A state's shares are as our DFT code divides it among the atoms, and another division would give other shares.", "caution": "Some of these results are doubtful; see the notes after them.", "zero_of_the_shifts": "The blank only adds HfO₂ to HfO₂, which should shift nothing, yet its vacuum step lies 0.26 ± 0.05 V from that of the stack with no layer, for an unknown cause. So the zero of these shifts is unsure by about that much, and those from the blank were mostly more negative than the measured ones.", "threshold_shift_of_all_cells_V": {"mean": -0.532, "standard_error": 0.08, "cells": 127, "mean_from_the_stack_with_no_layer": -0.267}, "r2SCAN": {"vacuum_step_hafnia_less_silica_eV": 0.3, "slab_gap_eV": 3.598, "highest_filled_state_shares": {"O": 0.95, "Si": 0.0, "Hf": 0.05, "Pm": 0.0}, "lowest_empty_state_shares": {"O": 0.61, "Si": 0.36, "Hf": 0.0, "Pm": 0.02}, "threshold_shift_V": -1.266, "largest_force_left_eV_per_angstrom": 0.089, "dopants": {"Pm": {"effective_coordination_number": 5.71, "oxygen_bond_angstrom": 2.395, "share_of_its_oxygens_on_Si": 0.69, "share_of_its_oxygens_on_Hf": 0.47}}, "Si_O_Si_bridges": 35, "oxygens_on_one_Si": 26, "O_O_bonds": 0}, "HSE06_on_that_structure": {"vacuum_step_hafnia_less_silica_eV": 0.268, "slab_gap_eV": 4.502}, "structure_from_the_learned_potentials": {"cell_angstrom": [10.5, 10.5, 29.0], "elements": "O Si Si Si O O O Si O O O O O O O Si O O Si Si O O Si O O Si O O Si O Si O Si O Si O O O Si O O O O O Si Si O O O Si O O O O Si O O Si O O O O O Si O Si O Si Si Si O O O O Hf O O O Hf Hf O Hf O Hf Hf O O Hf O O O O Hf O O O O Hf Hf O O O Hf O O Hf O O O O Hf O Hf Hf O O Hf Hf Hf O O O O O O O O O Hf O O Hf Hf Hf Hf O O O O Hf O O O O Pm O O O Pm Pm O Pm Pm O O Pm O O Pm O O Pm O O", "tags": "00010101100101010011101101110001011110000001000010010101011110101100010112121211111222221212111212222222112122211212121121221211112122121122211111111111111111111111", "positions_angstrom": [[7.743, 0.365, 5.568], [9.655, 6.299, 8.187], [7.18, 1.645, 6.443], [0.983, 2.256, 12.629], [1.966, 5.513, 5.77], [2.692, 3.778, 9.728], [10.245, 7.582, 7.402], [2.542, 9.554, 10.363], [7.72, 7.746, 13.642], [6.762, 8.245, 5.374], [7.498, 1.3, 8.021], [9.762, 2.873, 9.829], [8.402, 5.485, 7.536], [8.934, 0.524, 19.45], [0.429, 5.288, 8.109], [3.192, 7.093, 12.059], [3.124, 0.401, 6.795], [3.268, 7.054, 7.533], [10.02, 9.788, 11.396], [8.645, 6.958, 11.145], [1.184, 1.485, 14.013], [9.973, 4.476, 5.817], [8.15, 3.448, 15.072], [0.959, 5.954, 14.439], [5.882, 6.712, 7.361], [1.658, 7.403, 14.636], [3.451, 8.312, 10.977], [7.004, 10.164, 10.153], [1.796, 0.036, 7.665], [5.55, 1.588, 6.244], [4.544, 6.226, 8.119], [1.097, 9.381, 11.15], [3.195, 3.532, 8.211], [9.382, 6.456, 9.757], [5.477, 0.933, 14.183], [6.13, 1.462, 15.542], [5.248, 9.779, 14.456], [1.057, 1.199, 8.559], [6.973, 10.341, 8.57], [4.412, 6.795, 5.234], [4.245, 4.676, 7.737], [9.366, 8.758, 5.383], [4.045, 2.17, 8.32], [4.856, 6.336, 9.685], [7.913, 9.271, 5.963], [8.308, 4.665, 6.139], [7.144, 5.593, 5.336], [2.264, 9.379, 8.71], [5.785, 4.229, 11.157], [2.872, 6.86, 5.955], [5.365, 10.351, 8.212], [7.033, 6.74, 11.015], [7.734, 9.245, 7.612], [1.185, 1.604, 11.125], [6.051, 6.814, 5.749], [9.65, 0.287, 10.141], [7.751, 3.126, 6.113], [5.644, 5.804, 11.015], [8.142, 9.979, 15.754], [6.219, 0.815, 12.675], [2.107, 6.14, 11.482], [1.903, 3.441, 7.199], [9.382, 6.066, 12.259], [0.908, 4.65, 6.676], [9.613, 0.122, 12.71], [9.004, 7.038, 17.646], [0.64, 10.018, 6.694], [0.274, 8.526, 6.202], [4.538, 0.976, 7.362], [0.137, 1.547, 9.819], [1.712, 7.989, 5.565], [3.584, 0.224, 10.806], [2.118, 3.438, 12.598], [2.186, 5.792, 21.944], [2.19, 0.589, 18.211], [10.16, 2.297, 21.738], [8.416, 7.205, 16.088], [2.187, 9.292, 21.947], [7.147, 4.271, 18.278], [4.662, 5.688, 19.64], [2.79, 7.736, 13.501], [2.182, 3.956, 18.572], [7.436, 3.187, 13.655], [3.653, 9.291, 23.344], [6.317, 0.548, 22.243], [7.432, 2.299, 21.945], [4.905, 5.797, 21.76], [6.317, 7.546, 22.243], [6.125, 0.538, 20.064], [4.948, 0.545, 23.717], [3.618, 0.458, 19.668], [7.763, 4.048, 23.761], [10.099, 9.423, 19.621], [8.613, 2.957, 18.564], [3.606, 3.916, 20.009], [7.43, 9.298, 21.948], [0.062, 6.632, 17.396], [3.653, 2.291, 23.345], [8.91, 2.296, 23.325], [10.202, 7.547, 23.692], [7.762, 0.549, 23.76], [10.158, 5.796, 21.738], [3.652, 5.791, 23.342], [4.904, 9.297, 21.761], [8.211, 5.891, 18.396], [4.758, 2.211, 19.669], [2.505, 7.541, 23.761], [3.395, 8.724, 18.322], [2.505, 4.041, 23.76], [4.948, 7.543, 23.718], [1.073, 0.542, 22.226], [6.163, 4.134, 20.116], [9.377, 6.641, 14.261], [1.073, 4.041, 22.223], [0.863, 2.193, 17.946], [2.504, 0.541, 23.766], [10.105, 2.232, 19.613], [8.91, 5.795, 23.325], [4.1, 9.042, 16.381], [5.937, 2.458, 18.073], [10.203, 4.043, 23.693], [2.776, 5.982, 18.798], [10.2, 0.546, 23.693], [4.948, 4.045, 23.719], [5.31, 7.55, 15.837], [4.906, 2.298, 21.762], [2.43, 4.286, 16.565], [9.2, 2.276, 15.546], [1.674, 7.543, 18.187], [0.79, 3.882, 20.02], [2.188, 2.29, 21.947], [6.947, 8.45, 15.298], [1.072, 7.542, 22.223], [8.909, 9.296, 23.325], [4.987, 9.4, 19.554], [7.432, 5.797, 21.946], [0.773, 9.549, 17.896], [5.674, 9.656, 17.594], [7.763, 7.546, 23.76], [6.317, 4.047, 22.244], [10.158, 9.296, 21.738], [3.396, 2.362, 18.068], [10.099, 3.098, 12.601], [0.929, 0.561, 20.069], [0.8, 3.688, 15.237], [9.158, 4.77, 14.903], [2.896, 0.177, 16.384], [0.257, 8.262, 14.406], [3.977, 2.519, 11.505], [5.711, 9.259, 11.742], [8.794, 8.427, 18.446], [7.465, 0.803, 17.621], [8.078, 2.159, 11.825], [2.358, 7.779, 16.05], [9.031, 8.508, 11.26], [10.255, 0.021, 15.106], [4.752, 6.554, 12.206], [4.26, 1.962, 13.858], [4.702, 3.298, 16.16], [5.282, 5.107, 17.858], [7.111, 3.944, 16.213], [0.682, 4.639, 10.816], [5.609, 7.512, 19.996], [0.921, 7.819, 20.003]]}, "structure_after_r2SCAN": {"cell_angstrom": [10.5, 10.5, 29.0], "elements": "O Si Si Si O O O Si O O O O O O O Si O O Si Si O O Si O O Si O O Si O Si O Si O Si O O O Si O O O O O Si Si O O O Si O O O O Si O O Si O O O O O Si O Si O Si Si Si O O O O Hf O O O Hf Hf O Hf O Hf Hf O O Hf O O O O Hf O O O O Hf Hf O O O Hf O O Hf O O O O Hf O Hf Hf O O Hf Hf Hf O O O O O O O O O Hf O O Hf Hf Hf Hf O O O O Hf O O O O Pm O O O Pm Pm O Pm Pm O O Pm O O Pm O O Pm O O", "tags": "00010101100101010011101101110001011110000001000010010101011110101100010112121211111222221212111212222222112122211212121121221211112122121122211111111111111111111111", "positions_angstrom": [[7.743, 0.365, 5.568], [9.655, 6.299, 8.187], [7.18, 1.645, 6.443], [1.018, 2.337, 12.581], [1.966, 5.513, 5.77], [2.633, 3.768, 9.702], [10.245, 7.582, 7.402], [2.559, 9.62, 10.346], [7.611, 7.86, 13.452], [6.762, 8.245, 5.374], [7.498, 1.3, 8.021], [9.76, 2.888, 9.825], [8.402, 5.485, 7.536], [8.762, 0.573, 18.975], [0.429, 5.288, 8.109], [3.137, 7.114, 11.897], [3.124, 0.401, 6.795], [3.268, 7.054, 7.533], [10.03, 9.786, 11.338], [8.591, 6.967, 11.092], [1.095, 1.625, 14.005], [9.973, 4.476, 5.817], [7.95, 3.468, 14.769], [0.762, 5.944, 14.223], [5.882, 6.712, 7.361], [1.472, 7.385, 14.398], [3.511, 8.405, 10.938], [7.028, 10.131, 10.138], [1.796, 0.036, 7.665], [5.55, 1.588, 6.244], [4.544, 6.226, 8.119], [1.12, 9.418, 11.136], [3.195, 3.532, 8.211], [9.359, 6.42, 9.74], [5.402, 1.027, 13.872], [6.058, 1.51, 15.233], [5.152, 9.868, 14.064], [1.057, 1.199, 8.559], [6.973, 10.341, 8.57], [4.412, 6.795, 5.234], [4.245, 4.676, 7.737], [9.366, 8.758, 5.383], [4.045, 2.17, 8.32], [4.81, 6.414, 9.666], [7.913, 9.271, 5.963], [8.308, 4.665, 6.139], [7.144, 5.593, 5.336], [2.264, 9.379, 8.71], [5.635, 4.245, 11.027], [2.872, 6.86, 5.955], [5.365, 10.351, 8.212], [6.98, 6.754, 10.948], [7.734, 9.245, 7.612], [1.165, 1.59, 11.122], [6.051, 6.814, 5.749], [9.657, 0.296, 10.09], [7.751, 3.126, 6.113], [5.585, 5.825, 10.976], [8.104, 10.012, 15.599], [6.15, 0.942, 12.381], [2.058, 6.254, 11.178], [1.903, 3.441, 7.199], [9.292, 6.032, 12.184], [0.908, 4.65, 6.676], [9.569, 0.141, 12.634], [8.824, 6.996, 17.416], [0.64, 10.018, 6.694], [0.274, 8.526, 6.202], [4.538, 0.976, 7.362], [0.145, 1.57, 9.808], [1.712, 7.989, 5.565], [3.591, 0.309, 10.736], [2.129, 3.52, 12.442], [1.999, 5.855, 21.506], [2.018, 0.634, 17.804], [9.972, 2.36, 21.299], [8.162, 7.194, 15.899], [2.0, 9.356, 21.509], [6.925, 4.285, 17.856], [4.486, 5.741, 19.219], [2.625, 7.73, 13.306], [2.022, 4.033, 18.162], [7.373, 3.259, 13.295], [3.466, 9.354, 22.906], [6.13, 0.612, 21.804], [7.245, 2.363, 21.507], [4.718, 5.861, 21.322], [6.13, 7.609, 21.804], [5.962, 0.595, 19.608], [4.761, 0.608, 23.279], [3.448, 0.494, 19.252], [7.576, 4.112, 23.323], [9.91, 9.488, 19.209], [8.391, 2.958, 18.088], [3.419, 3.968, 19.595], [7.243, 9.361, 21.509], [-0.124, 6.629, 17.066], [3.466, 2.354, 22.906], [8.722, 2.36, 22.887], [10.015, 7.61, 23.254], [7.574, 0.612, 23.322], [9.971, 5.859, 21.299], [3.464, 5.855, 22.904], [4.717, 9.36, 21.323], [8.075, 5.821, 18.157], [4.558, 2.255, 19.258], [2.318, 7.604, 23.322], [3.224, 8.785, 17.946], [2.318, 4.105, 23.322], [4.761, 7.606, 23.279], [0.886, 0.605, 21.787], [5.966, 4.179, 19.685], [9.215, 6.667, 14.141], [0.886, 4.105, 21.784], [0.646, 2.239, 17.435], [2.317, 0.604, 23.327], [9.909, 2.293, 19.145], [8.722, 5.859, 22.886], [3.916, 9.046, 15.998], [5.712, 2.496, 17.657], [10.016, 4.106, 23.255], [2.601, 6.042, 18.417], [10.013, 0.609, 23.255], [4.761, 4.108, 23.28], [5.129, 7.611, 15.405], [4.718, 2.362, 21.323], [2.308, 4.306, 16.169], [8.968, 2.27, 15.267], [1.502, 7.584, 17.815], [0.587, 3.928, 19.552], [2.0, 2.353, 21.508], [6.826, 8.54, 15.118], [0.885, 7.606, 21.784], [8.721, 9.359, 22.887], [4.834, 9.445, 19.132], [7.244, 5.86, 21.507], [0.55, 9.606, 17.428], [5.548, 9.666, 17.154], [7.576, 7.609, 23.321], [6.13, 4.11, 21.805], [9.971, 9.359, 21.299], [3.19, 2.387, 17.67], [10.131, 3.187, 12.529], [0.755, 0.644, 19.61], [0.496, 3.687, 15.091], [8.979, 4.789, 14.767], [2.69, 0.162, 15.977], [0.105, 8.308, 14.249], [3.96, 2.591, 11.354], [5.642, 9.302, 11.681], [8.6, 8.367, 18.224], [7.246, 0.879, 17.268], [8.202, 2.007, 11.756], [2.216, 7.744, 15.785], [9.082, 8.49, 11.172], [10.186, 0.044, 15.006], [4.671, 6.546, 12.158], [4.177, 2.065, 13.618], [4.49, 3.303, 15.834], [5.06, 5.132, 17.43], [6.815, 4.002, 15.798], [0.646, 4.658, 10.832], [5.439, 7.561, 19.558], [0.76, 7.913, 19.601]]}, "notes_on_the_results": {"known_limit": "Where our DFT code holds a lanthanide's 4f shell in the core, it uses pslibrary's PAW files with an added f projector. That projector was set by agreement with VASP, so a repeat in VASP isn't wholly independent. "}, "run_times": ["melt and quench of 2 cells with the learned potential PET-MAD, 64 runs (164 atoms): 2,072 to 5,028 s each on 4 vCPUs (AMD EPYC, Intel Xeon).", "r²SCAN relaxation in our DFT code, 128 runs (164 atoms): 156 to 1,005 s each on 16 vCPUs (AMD EPYC, Intel Xeon).", "HSE06 single point in our DFT code, 4 runs (164 atoms): 430 to 716 s each on 16 vCPUs (AMD EPYC, Intel Xeon)."]}